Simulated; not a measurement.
{"formula": "Cs2K2OBr2", "space_group": "I4/mmm", "property": "orbital make-up of the electronic states", "method": {"name": "r²SCAN+rVV10, with Löwdin's projections of the states", "program": "our DFT code", "known_error": "In our tests on 61 crystals, our DFT code and VASP agreed within 0.05 eV on a centre and 1 point on a share nine times in ten, but another choice of orbitals often changes a share by 10 to 60% of itself, and typically moves a centre by 0.1 eV, or by 0.3 for an early metal's d and 0.7 for a metal's p."}, "notes": ["Our DFT code projects the states on free atoms' orbitals, made orthogonal by Löwdin's method, and our own script averages over energy, so counts and shares are approximate.", "A shell's centre is the mean energy of the middle 80% of its filled states, over all its element's atoms, and its marks are the means around their 10% and 90% points. Its count includes its share of the bonds, so a formally empty shell has one too.", "What a shell has below the lowest energy that is counted, as in the 2s bands of N, O and F, is left out, so its count can be short.", "Energies are from the valence-band top, and states are counted down to −12 eV, or −17 for Cs 5p and K 3p. A shell may have gaps between its marks, so its centre is a mean and needn't be a level. Weight in a distant band can pull a mark far out, and the centre too.", "The shares of the highest filled and the lowest empty state are means over any states that are degenerate with them. Those within 0.3 eV can differ, since a flatter band nearby can outweigh that state.", "The empty d shell of Cs isn't projected on, so the other atoms' shares take in part of that weight.", "These states are calculated without spin–orbit coupling, which would split Br 4p and Cs 5p.", "The remaining notes are on the crystal's structure and ground state.", "The gap in r²SCAN+rVV10 is typically 20 to 30% too narrow, by our tests."], "caution": "Some of these results are doubtful; see the notes after them.", "structure": {"cell": {"a": 5.234, "c": 17.642}, "sites": [["Cs", "4e", 0, 0, 0.1557], ["K", "4c", 0, 0.5, 0], ["O", "2a", 0, 0, 0], ["Br", "4e", 0, 0, 0.3713]], "relaxed_in": "r²SCAN+rVV10", "starting_structure": "a calculated one, made by putting other elements into a structure from the Materials Project or the Crystallography Open Database and relaxing it with the learned potential PET-OMat"}, "values": {"filled_shells": {"Cs 5p": {"electrons_per_atom": 5.9, "centre_eV": -9.17, "lower_mark_eV": -9.3, "upper_mark_eV": -8.8}, "K 3p": {"electrons_per_atom": 6.0, "centre_eV": -13.69, "lower_mark_eV": -13.9, "upper_mark_eV": -13.2}, "O 2p": {"electrons_per_atom": 5.4, "centre_eV": -0.34, "lower_mark_eV": -0.7, "upper_mark_eV": -0.1}, "Br 4p": {"electrons_per_atom": 5.7, "centre_eV": -3.65, "lower_mark_eV": -3.9, "upper_mark_eV": -3.5}}, "shares_within_0.3_eV_of_the_valence_band_top_percent": {"O 2p": 89, "the rest": 10}, "shares_within_0.3_eV_of_the_conduction_band_bottom_percent": {"Br 4p": 2, "O 2p": 1, "the rest": 97}, "shares_of_the_highest_filled_state_percent": {"O 2p": 94, "the rest": 6}, "shares_of_the_lowest_empty_state_percent": {"the rest": 100}}, "ground_state": {"method": "r²SCAN+rVV10", "program": "our DFT code", "energy_above_hull_meV_per_atom": 0, "magnetic_order": "none"}, "notes_on_the_results": {"notes": ["The highest energy at which Cs 5p holds most of the states is −8.66 eV, and the next band begins 4.65 eV above that. The highest energy at which K 3p holds most of the states is −12.91 eV, and the next band begins 3.45 eV above that.", "The rest of the states lies in shells that aren't named, such as most elements' outer s, or in no orbital, as between the atoms. At the conduction-band bottom it is so large that the named shells are a poor description. Most metals' empty p shells aren't projected on, so their neighbours' counts and shares take in part of that weight."]}, "run_times": {"this_property": ["Our DFT code, r²SCAN+rVV10 single point with density of states (7 atoms, 5×5×5 k-mesh, 11×11×11 k-mesh for the density of states): 7 s on 16 vCPUs (AMD EPYC)."]}}